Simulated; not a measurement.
{"formula": "TlSr2ScBr8", "space_group": "P2/m", "property": "orbital make-up of the electronic states", "method": {"name": "r²SCAN+rVV10, with Löwdin's projections of the states", "program": "our DFT code", "known_error": "In our tests on 61 crystals, our DFT code and VASP agreed within 0.05 eV on a centre and 1 point on a share nine times in ten, but another choice of orbitals often changes a share by 10 to 60% of itself, and typically moves a centre by 0.1 eV, or by 0.3 for an early metal's d and 0.7 for a metal's p."}, "notes": ["Our DFT code projects the states on free atoms' orbitals, made orthogonal by Löwdin's method, and our own script averages over energy, so counts and shares are approximate.", "A shell's centre is the mean energy of the middle 80% of its filled states, over all its element's atoms, and its marks are the means around their 10% and 90% points. Its count includes its share of the bonds, so a formally empty shell has one too.", "Energies are from the valence-band top, and states are counted down to −17 eV. A shell may have gaps between its marks, so its centre is a mean and needn't be a level. Weight in a distant band can pull a mark far out, and the centre too.", "The shares of the highest filled and the lowest empty state are means over any states that are degenerate with them. Those within 0.3 eV can differ, since a flatter band nearby can outweigh that state.", "The rest of the states lies in shells that aren't named, such as most elements' outer s, or in no orbital, as between the atoms. Most metals' empty p shells aren't projected on, so their neighbours' counts and shares take in part of that weight.", "The empty d shell of Sr is projected on for the shares, and not for the counts.", "The d shells of Sr and Sc are wide enough to take in part of the neighbours' states, so their weight in the filled states can be too high.", "These states are calculated without spin–orbit coupling, which would split Br 4p and Tl 6p.", "The remaining notes are on the crystal's structure and ground state.", "The gap of a halide in r²SCAN+rVV10 is typically 25 to 35% too narrow, by our tests."], "structure": {"cell": {"a": 6.627, "b": 9.182, "c": 6.93, "beta": 90.12}, "sites": [["Tl", "1a", 0, 0, 0], ["Sr", "2l", 0.5, 0.2539, 0.5], ["Sc", "1b", 0, 0.5, 0], ["Br", "2m", 0.2521, 0, 0.6209], ["Br", "2n", 0.2305, 0.5, 0.6742], ["Br", "4o", 0.2353, 0.2956, 0.1429]], "relaxed_in": "r²SCAN+rVV10", "starting_structure": "a calculated one from the Alexandria database"}, "values": {"filled_shells": {"Tl 6s": {"electrons_per_atom": 2.0, "centre_eV": -3.37, "lower_mark_eV": -4.7, "upper_mark_eV": -0.3}, "Tl 6p": {"electrons_per_atom": 0.8, "centre_eV": null, "lower_mark_eV": null, "upper_mark_eV": -1.6}, "Sc 3d": {"electrons_per_atom": 1.5, "centre_eV": null, "lower_mark_eV": null, "upper_mark_eV": -1.8}, "Br 4p": {"electrons_per_atom": 5.6, "centre_eV": -2.12, "lower_mark_eV": -3.3, "upper_mark_eV": -1.1}}, "shares_within_0.3_eV_of_the_valence_band_top_percent": {"Br 4p": 68, "Tl 6s": 27, "Sr 4d": 2, "Sc 3d": 1, "the rest": 1}, "shares_within_0.3_eV_of_the_conduction_band_bottom_percent": {"Sc 3d": 87, "Br 4p": 8, "Sr 4d": 2, "Tl 6p": 1, "the rest": 2}, "shares_of_the_highest_filled_state_percent": {"Br 4p": 71, "Tl 6s": 27, "Sr 4d": 1, "the rest": 1}, "shares_of_the_lowest_empty_state_percent": {"Sc 3d": 88, "Br 4p": 7, "Tl 6p": 1, "the rest": 3}}, "ground_state": {"method": "r²SCAN+rVV10", "program": "our DFT code", "energy_above_hull_meV_per_atom": 86, "magnetic_order": "none"}, "notes_on_the_results": {"notes": ["Part of Tl 6p lies far down, among the s bands, which pull its lower mark down to −14.3 eV, and can pull its centre too, which comes out at −4.70 eV, so neither is given as a value.", "Part of Sc 3d lies far down, among the s bands, which pull its lower mark down to −9.4 eV, and can pull its centre too, which comes out at −2.96 eV, so neither is given as a value."]}, "run_times": {"this_property": ["Our DFT code, r²SCAN+rVV10 single point with density of states, 2 runs (12 atoms, 48 k-points, 432-point k-mesh for the density of states): 39 to 66 s each on 16 vCPUs (Intel Xeon).", "Of these, the runs added for the analysis of the shells (methods run: r²SCAN+rVV10) used 18 vCPU-minutes.", "Of these, the runs added for the analysis of the band edges (methods run: r²SCAN+rVV10) used 10 vCPU-minutes.", "A calculation may also rest on runs that weren't added for it."]}}